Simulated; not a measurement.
{"property": "adsorption energy", "adsorbate": "SiMe2Cl2", "adsorbate_name": "dichlorodimethylsilane", "adsorbate_formula": "C2H6Cl2Si", "surface": "Ir(111), with a quarter layer of O in fcc hollows (2×2)", "series": ["Adsorption of the methylchlorosilanes on Ir(111), with a quarter layer of O in fcc hollows (2×2), changing the number of Cl"], "definition": "The energy of the slab with one adsorbate, less those of the relaxed clean slab and the free adsorbate, so that a negative one means binding. It has no zero-point, thermal or spin–orbit term.", "method": "Plane-wave PAW DFT, with a dipole correction and Gaussian smearing of 0.2 eV, extrapolated to none. r²SCAN+rVV10 relaxed the slabs at a cutoff of 570 eV with a shifted 2×2 mesh, and their energies are single points with a shifted 3×3 mesh. rev-vdW-DF2 and vdW-DF2 each relaxed the lowest structure and its references again, with no search of its own (so a looser form may be lower in it) and with the slab scaled to its own lattice, at 510 eV (570 for vdW-DF2). The free adsorbate is in a box, at Γ with 0.01 eV of smearing, relaxed from a conformer that the learned potential OrbMol chose. The DFT code's cutoffs are the middle of a smooth edge, and its single points have its search for lower electronic states. The slab's runs have no spin.", "slab": "The slab was cut from the bulk crystal, with 4 atomic layers. The lowest 2 are held at the bulk's places. Its cell has 64 Ir and 4 O, and one adsorbate on one side, which is 0.98 per nm².", "search": "The learned potential PET-MAD with D3 and another learned potential proposed poses from 240 starts and 48 further moves. DFT took a few steps in 12 trials, and went on to relax 6. The search was for the whole molecule, and didn't look for its reactions, whose products may lie much lower. Starts were put in contact, so a barrier may lie between the gas and a structure here.", "known_errors": "This sort of face wasn't checked against measurements. On others r²SCAN+rVV10 mostly bound small adsorbates too strongly, with mean errors of 23% for atoms, radicals and CO on bare metals, 31% for other molecules there and 41% on bare conducting compounds. Against the RPA on its own structures, on Cu, Ru, Mo and TiN, r²SCAN+rVV10 bound molecules more strongly by 0.42 eV on average (44%, in 38 cases), and atoms and radicals by 0.45 eV (12%, in 17). rev-vdW-DF2 did so by 21% and 13%. In 70 random cases, two searches that were at least as thorough as this one differed by over 0.05 eV in five (by up to 1.2 eV, or about 50%), and in a sixth only one of them found a minimum with the molecule whole. So a lower structure is missed in a few per cent or more. In 25 cases, 1.3 to 2 times the area moved the energy by 0.02 eV on average (1%), and 0.19 at most. On ten metallic faces two more held layers moved CO's and O's energies by 0.06 eV on average (2%), and by 0.13 at most. ", "adsorption_energy_eV": {"r²SCAN+rVV10": -0.87, "rev-vdW-DF2": -0.69, "vdW-DF2": -0.53}, "agreement": "The 3 functionals agree on the sign. They span 0.34 eV, or 39% of r²SCAN+rVV10's value.", "lower_product_from_another_start": {"about": "So in r²SCAN+rVV10 the whole adsorbate is at best metastable. The barrier to this wasn't calculated and may be high, and other products may lie lower.", "binding": "It is split into C2H6ClSi (bonded to the surface's Ir and O) and Cl (bonded to the surface's Ir). Within the adsorbate 1 Si–Cl bond opened. Within the slab 2 Ir–O bonds opened.", "energy_from_the_same_zero_eV": {"r²SCAN+rVV10": -2.04, "rev-vdW-DF2": -1.74, "vdW-DF2": -1.16}}, "log10_of_the_desorption_rate_per_s": {"about": "Only an estimate, which takes the binding energy for the barrier. Its prefactor of 1e16 per second is assumed, and could be off by two or three powers of ten. Each 0.1 eV of error in the energy is about another, and r²SCAN+rVV10 mostly binds too strongly, so the true rate is probably higher, and may lie outside the range. A reaction may come first.", "150 °C": {"r²SCAN+rVV10": 6, "range_over_the_functionals": [6, 10]}, "300 °C": {"r²SCAN+rVV10": 8, "range_over_the_functionals": [8, 11]}}, "in_r²SCAN+rVV10": {"geometry": {"about": "A bond here is a distance within 0.4 Å of the sum of two covalent radii, or 0.3 Å with H.", "binding": "1 of its Cl is bonded to 1 Ir of the surface.", "bonds_to_the_surface": {"adsorbate Cl (which had bonds to 1 Si) to surface Ir": {"ang": [2.55], "bond_index_ICOBI": [0.21]}}, "height_of_its_lowest_Cl_over_the_outermost_O_ang": 1.33, "its_most_changed_bonds_free_and_adsorbed_ang": {"Si–Cl": [[2.059, 2.136], [2.058, 2.056]]}, "largest_move_in_the_slab_but_for_H_ang": {"Ir": 0.07}, "shortest_distance_to_its_periodic_images_ang": 5.98}, "parts_of_the_energy_eV": {"straining_the_slab": 0.05, "straining_the_adsorbate": 0.1, "between_its_periodic_images_without_the_slab": -0.01, "joining_the_two_in_those_shapes": -1.01}, "rVV10's_term_within_the_whole_eV": -0.51, "bader_charges_e": {"net_on_the_adsorbate's_atoms": 0.13, "at_its_closest_bonds_before_and_after": {"adsorbate Cl (which had bonds to 1 Si)": [-0.79, -0.69], "surface Ir": [-0.06, 0.03]}}, "dipole_of_the_free_adsorbate_debye": 2.35, "work_function_clean_and_covered_eV": [5.76, 5.11], "d_band_centre_of_the_clean_site_from_the_fermi_level_eV": {"Ir": -2.27}, "other_relaxed_structures": [{"binding": "1 of its Cl is bonded to 1 Ir of the surface.", "closest_bonds": ["adsorbate Cl (which had bonds to 1 Si) to surface Ir, 2.58 Å"], "energy_from_the_same_zero_eV": -0.84}], "structure": {"about": "In Å, from the slab's nearest atom, with z along the outward normal.", "cell_ang": [[10.844, 0.0, 0.0], [-5.422, 9.391, 0.0], [0.0, 0.0, 29.0]], "adsorbate": ["Si 1.55 -0.87 2.77", "C 1.55 0.96 2.64", "H 1.04 1.30 1.74", "H 1.03 1.38 3.51", "H 2.57 1.34 2.64", "C -0.04 -1.79 2.66", "H -0.66 -1.53 3.53", "H 0.14 -2.87 2.68", "H -0.59 -1.54 1.76", "Cl 2.49 -1.40 4.52", "Cl 2.92 -1.68 1.34"], "nearest_atoms_of_the_slab": ["O 0.00 0.00 0.00", "Ir 2.70 -1.56 -1.20", "Ir 1.41 0.83 -1.21", "Ir -0.02 -1.64 -1.21", "O 5.41 0.00 0.00", "O 2.71 -4.69 0.00", "Ir 5.43 -1.63 -1.20", "Ir 4.13 -3.89 -1.20", "Ir 0.00 3.13 -1.27", "Ir -2.71 -1.56 -1.27", "Ir 4.01 0.83 -1.20", "Ir 1.28 -3.89 -1.20", "Ir 2.71 3.07 -1.19", "Ir -1.31 -3.88 -1.19", "Ir -1.42 0.82 -1.19"]}}, "as_the_other_functionals_relaxed_it": {"rev-vdW-DF2": {"lattice_longer_by_percent": 0.6, "bond_from_its_Cl_to_Ir_ang": 2.59}, "vdW-DF2": {"lattice_longer_by_percent": 4.0, "binding": "Its Cl is near enough to the surface's Ir for a long or partial bond.", "distance_from_its_Cl_to_Ir_ang": 3.09}}, "orbital_levels_from_the_vacuum_eV": {"about": "An empty level within 1.2 eV of the vacuum is left out.", "r²SCAN+rVV10": {"free_adsorbate": {"highest_filled": -7.6}}}, "runs_below": "They are those on the slab with its adsorbate, and any that ran out of memory. The references' had like inputs, and are left out with their warnings. The first steps were stopped after six on purpose, which the DFT code can call a failure.", "run_times": ["relaxations with a learned potential, and not DFT (79 atoms): 25 s on one shared H100.", "search for poses with the learned potential PET-MAD-S 1.6.0 and D3 (79 atoms): 1,149 s on 16 vCPUs (AMD EPYC).", "r²SCAN+rVV10 first steps from several poses in the DFT code, 4 runs (79 atoms): 631 to 4,221 s each on 8 vCPUs (AMD EPYC, Intel Xeon).", "r²SCAN+rVV10 relaxation, 5 runs (79 atoms): 179 to 1,063 s each on 8 vCPUs (AMD EPYC, Intel Xeon).", "r²SCAN+rVV10 single point, 3 runs (79 atoms): 465 to 2,256 s each on 8 vCPUs (AMD EPYC, Intel Xeon).", "rev-vdW-DF2 relaxation, 2 runs (79 atoms): 206 to 249 s each on 8 vCPUs (AMD EPYC).", "rev-vdW-DF2 single point, 2 runs (79 atoms): 124 to 387 s each on 8 vCPUs (AMD EPYC, Intel Xeon).", "vdW-DF2 relaxation, 2 runs (79 atoms): 306 to 763 s each on 8 vCPUs (AMD EPYC).", "vdW-DF2 single point, 2 runs (79 atoms): 81 to 242 s each on 16 vCPUs (AMD EPYC, Intel Xeon)."]}